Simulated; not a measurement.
{"formula": "PbFeO(BO3)", "space_group": "Pnma", "property": "relaxed structure and ground state", "method": {"name": "PBE+U (U = 3.5 eV on Fe)", "program": "dft", "in_general": "The crystal is relaxed with density functional theory in a plane-wave PAW code, using PBE+U, with spin. That is PBE, a GGA functional, with Dudarev's U of 2.4 eV on V, 2.8 eV on Cr, 3.9 eV on Mn, 3.5 eV on Fe, 3.32 eV on Co, 6.2 eV on Ni, 4.38 eV on Mo and 6.2 eV on W. DFT starts from a learned potential's guess (PET-MAD or PET-OMat) where that lies near the starting structure, and from the starting structure too where the guess goes far. A few collinear magnetic orders are tried wherever a moment survives, and the relaxation keeps the starting symmetry unless such an order, or an order of the orbitals, lowers it. All this is at 0 K, for perfectly ordered crystals, without zero-point energy, spin–orbit coupling or long-range dispersion forces. Each U acts on the metal's d orbitals, made orthogonal to its neighbours' orbitals. The values are those that Wang et al. use (2021, Sci. Rep. 11, 15496), but we refitted V's, Cr's and Fe's to measured enthalpies, since theirs act on other orbitals and are too strong on these. With a U the d electrons can settle in several states. So where a magnetic ion's electrons have a choice of orbitals, or a magnet has little or no gap, the DFT code searches for the lowest state within the cell. Where its orbitals have less symmetry than the crystal, the atoms are free to follow.", "caveats": ["Spin–orbit coupling, which is left out, may narrow this gap. In our tests on 186 insulators with lead, pooled over methods from PBE and r²SCAN to hybrids and G₀W₀, it took 0.3 eV off the gap in the median, and up to 1.4.", "The reference energies of O₂, F₂, Cl₂ and each metal with a U, and most values of U, were fitted to measured formation enthalpies, which may have included this crystal's."]}, "values": {"volume_Å3_per_atom": 13.29, "density_g_per_cm3": 6.03, "formation_energy_eV_per_atom": -1.991, "band_gap_eV": 2.08, "least_direct_gap_eV": 2.09, "magnetic_order": "antiferromagnetic", "net_spin_moment_μB_per_formula_unit": 0.0, "largest_atomic_spin_moment_μB": 3.85}, "structure": {"cell": {"a": 7.292, "b": 6.09, "c": 8.378}, "sites": [["Pb", "4c", 0.079, 0.25, 0.3571], ["Fe", "4a", 0, 0, 0], ["B", "4c", 0.2799, 0.25, 0.7671], ["O", "4c", 0.1803, 0.25, 0.9081], ["O", "4c", 0.4024, 0.25, 0.3821], ["O", "8d", 0.1685, 0.5527, 0.1964]], "relaxed_in": "PBE+U (U = 3.5 eV on Fe)", "starting_structure": "a measured one from the Crystallography Open Database", "before_relaxation": {"space_group": "Pnma", "cell": {"a": 7.009, "b": 5.941, "c": 8.334}, "sites": [["Pb", "4c", 0.0562, 0.25, 0.357], ["Fe", "4a", 0, 0, 0], ["B", "4c", 0.28, 0.25, 0.7657], ["O", "4c", 0.182, 0.25, 0.9106], ["O", "4c", 0.3929, 0.25, 0.3845], ["O", "8d", 0.1697, 0.5494, 0.195]]}}, "measured": ["Measured at an unlisted temperature: a = 7.009 Å, b = 5.941 Å and c = 8.334 Å (Park et al., Chemistry of Materials, 2003; COD 4000265). The relaxed volume is 7.2% larger. In the measured cell, the relaxed fractional coordinates put every atom within 0.16 Å of its measured place."], "notes_on_the_results": {"notes": ["Relaxed PbFeO(BO₃): space group Pnma, 28 atoms in the primitive cell, 13.29 Å³ per atom, 6.03 g/cm³", "Neighbours: Pb has 4 O (3 at 2.37 and 1 at 2.38 Å) [PbO₄, all to one side, with angles of 71, 77, 102 and 128°]. Fe has 6 O (2 at 1.95, 2 at 2.08 and 2 at 2.15 Å) [FeO₆ octahedron, uneven bonds, angles 81 to 99°]. B has 3 O at 1.39 Å. O1 has 1 B at 1.39 Å and 2 Fe at 2.15 Å. O2 has 2 Fe at 1.95 Å (103° apart) and 2 Pb at 2.37 and 2.38 Å. O3 has 1 B at 1.39 Å, 1 Fe at 2.08 Å (B–O–Fe 129°) and 1 Pb at 2.37 Å. The shortest Fe–Fe distance is 3.04 Å and Pb–Fe 3.41 Å.", "Formation energy: −1.991 eV per atom, from fcc Pb (space group Fm-3m), Fe's fitted energy, α-rhombohedral B (space group R-3m) and O₂'s fitted energy.", "Magnetism: antiferromagnetic, with no net moment. Spins are opposed in all of the Fe–Fe pairs at 3.04 Å. The spins form alternating (010) layers, 3.0 Å apart. The moments within atomic spheres, whose radii are about 0.4 of each atom's shortest bond and so grow with it, are Fe ±3.85, O3 ±0.05 μB.", "This is the lowest state found from 15 collinear starts. On the structure relaxed from parallel spins, rougher runs with fewer k-points give the states these energies in meV per Fe, by the share of Fe–Fe pairs that are opposed: this order (all at 3.05 Å, none at 5.55 Å and none at 7.30 Å), −62; all at 3.05 Å, half at 5.55 Å and none at 7.30 Å, −53; all at 3.05 Å, half at 5.55 Å and all at 7.30 Å, −53; all at 3.05 Å, all at 5.55 Å and none at 7.30 Å, −42; parallel, 0. With each relaxed and with the full k-points, this state lies 65 meV per Fe below parallel spins. The list leaves out further states, from −40 up.", "Occupations of the d shells' natural orbitals, out of 1 for each spin, with U = 3.5 eV on Fe: Fe, majority 1.00 × 3, 0.99 × 2 and minority 0.31, 0.25, 0.11, 0.10, 0.07.", "Band gap (PBE+U): 2.08 eV, indirect, from the zone-boundary point k = (0.5, 0.5, 0.5) to the zone-boundary point k = (0, 0.5, 0). The least direct gap is 2.09 eV, at the zone-boundary point k = (0, 0.5, 0). Spin–orbit coupling, which is left out, may narrow this gap. In our tests on 186 insulators with lead, pooled over methods from PBE and r²SCAN to hybrids and G₀W₀, it took 0.3 eV off the gap in the median, and up to 1.4. Here k is in the reciprocal axes of the conventional cell."]}, "run_times": {"this_calculation": ["The learned potential PET-OMat, first guess at the structure, which DFT may not use (28 atoms): 12 s on 4 vCPUs (Intel Xeon).", "PBE+U single point, 17 runs: from 8 s (28 atoms, 16 k-points, light settings) to 27 s (56 atoms, 8 k-points, spin-polarised, light settings) on 4 vCPUs (AMD EPYC), summing to 5.1 min.", "PBE+U single point, 2 runs (28 atoms, 120 k-points, spin-polarised): 22 to 32 s each on 16 vCPUs.", "PBE+U relaxation, 2 runs (28 atoms, spin-polarised): 10 s (24 k-points, 6 steps) and 22 s (36 k-points, 8 steps) on 16 vCPUs (AMD EPYC).", "PBE+U single point with band energies, 2 runs (28 atoms, 120 k-points, spin-polarised): 21 s (bands at 34 k-points) and 56 s (bands at 70 k-points) on 16 vCPUs (AMD EPYC).", "Together these used 65 vCPU-minutes."]}}